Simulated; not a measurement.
{"material": "amorphous Ta₀.₇La₀.₃O₂.₂ on monolayer WSe₂", "family": "amorphous insulators on monolayer channels", "design": {"channel": "WSe2", "host": "Ta", "guest": "La", "share": 0.3, "nitrogen": 0}, "what": "one periodic stack of amorphous Ta₀.₇La₀.₃O₂.₂ and monolayer WSe₂, with two interfaces", "formula": "La11Ta25W12H8O83Se24", "method": "A stack is periodic, with one perfect trigonal prismatic sheet of 12 formula units between the two faces of a film of the insulator. The film was melted and quenched alone by the learned potential PET-MAD, with every mass set to 25 u, and four hydrogens on each face, which extra anions balance (two H₂O in an oxide). Restraints kept it within 21 Å, the anions apart, and each hydrogen on an anion near its face. That potential, with D3's dispersion, laid the sheet on the film and set the stack's height. Then r²SCAN+rVV10 relaxed its atoms for up to about eight steps at Γ, and r²SCAN at one other k-point lined up the sheet and the film's middle by the potentials at their atoms. The insulator's edges are medians over 6 cells of the glass alone, which PET-MAD quenched and r²SCAN relaxed. They are from PBE0 with 1/ε∞ of exact exchange, in one snapshot of PET-MAD's zero-point and 300 K vibrations. The sheet is cut from the 2H crystal, as r²SCAN+rVV10 relaxes that. Its edges are the free sheet's in HSE06, each moved as spin–orbit coupling moves r²SCAN's. The code is our DFT code, but for the crystal, the spin–orbit shifts and the glass's ε∞, which are VASP's.", "check_against_measurements": {"summary": "This method failed its check, against 20 barriers for holes by photoemission on MoS₂ and WS₂ of one or more layers. A change of insulator was 1.31 eV off (root mean square), where 0.5 was allowed and predicting no change gives 1.28. The values were 1.0 eV off, and the worst, one each of TiO₂ and ZnO, 2.5 eV. Three changes of channel on silica were 0.95 eV off, against 0.57. Six conduction edges by internal photoemission were from 0.4 eV too low to 1.4 eV too high. These figures are from before hydrogen was tethered to the anions in the melt. The channel's gap, which the barrier for electrons subtracts, is unchecked, as are the density, the permittivity and the bonds.", "properties": {}}, "caveats": ["The barriers rest on the dipoles of the film's faces, which the potential and the assumed amount of hydrogen set, and the standard errors leave that out. The potential feels no long-range field, and nothing keeps a film unpolarised. So a stack's barriers are for the film's middle, between faces whose own can differ by 2 eV. An insulator that is grown on a sheet may meet it quite differently, and its screening of the sheet's gap isn't included.", "A stack has a gap if r²SCAN gives it over 0.3 eV at its one k-point. The others are averaged in, and the mean is unsound if they are the majority.", "By our own rule, a cell is partly crystallised if its cations' strongest Bragg peak is over half a perfect crystal's. Glassy ones have 0.15 to 0.4 of it, and some lie between.", "The hybrid's gaps of these glasses can miss those of real films by about 2 eV either way. Silica's is 9.9 eV against a measured 8.9 (Afanas'ev and Stesmans, 2000).", "The quick quench leaves defects in some films, such as molecules of water, or silicon with under four anions."], "this_stack": {"electron_barrier_ev": 0.746, "hole_barrier_ev": 3.216, "r2scan_gap_at_one_k_point_ev": 1.954}, "mean_of_all_stacks": {"electron_barrier_ev": 1.087, "hole_barrier_ev": 2.877, "percent_with_a_gap": 100.0}, "partly_crystallised": false, "strongest_bragg_peak_of_the_cations": 0.375, "closest_pair_across_without_hydrogen": {"atoms": "Se–O", "angstrom": 2.93}, "hydrogens_on_no_anion": 0, "oxygens_with_two_or_more_hydrogens": 2, "quench_ps": 13.8, "structure_from_learned_potential": {"lattice_angstrom": [[11.424, 0.0, 0.0], [-5.712, 9.894, 0.0], [0.0, 0.0, 26.522]], "sites_fractional": [["W", 0.1579, 0.6554, 0.06], ["Se", 0.8283, 0.3265, 0.9975], ["Se", 0.827, 0.3251, 0.1231], ["W", 0.3273, 0.9933, 0.06], ["Se", 0.9939, 0.6597, 0.9984], ["Se", 0.9941, 0.6586, 0.1235], ["W", 0.1605, 0.1589, 0.0608], ["Se", 0.8274, 0.8247, 0.9986], ["Se", 0.8282, 0.8262, 0.1241], ["W", 0.3267, 0.4911, 0.0612], ["Se", 0.994, 0.1584, 0.998], ["Se", 0.9941, 0.159, 0.1237], ["W", 0.495, 0.8246, 0.0603], ["Se", 0.1611, 0.4905, 0.9977], ["Se", 0.1598, 0.4915, 0.1236], ["W", 0.4937, 0.3253, 0.0608], ["Se", 0.1601, 0.9922, 0.9979], ["Se", 0.1618, 0.9929, 0.1233], ["W", 0.6615, 0.6593, 0.0616], ["Se", 0.3273, 0.3255, 0.9982], ["Se", 0.327, 0.3248, 0.1236], ["W", 0.8278, 0.992, 0.0609], ["Se", 0.4954, 0.6568, 0.9989], ["Se", 0.4933, 0.6587, 0.1238], ["W", 0.6612, 0.1588, 0.0602], ["Se", 0.3265, 0.8242, 0.998], ["Se", 0.3243, 0.8224, 0.1206], ["W", 0.828, 0.4925, 0.0607], ["Se", 0.4946, 0.1596, 0.9977], ["Se", 0.494, 0.1583, 0.1227], ["W", 0.9943, 0.8259, 0.0611], ["Se", 0.6613, 0.493, 0.9986], ["Se", 0.6606, 0.4915, 0.1237], ["W", 0.9941, 0.3252, 0.0607], ["Se", 0.6614, 0.9916, 0.9978], ["Se", 0.6601, 0.9917, 0.1229], ["O", 0.7184, 0.6206, 0.4299], ["O", 0.3732, 0.9619, 0.3188], ["Ta", 0.9593, 0.8193, 0.3493], ["O", 0.5879, 0.5583, 0.5982], ["O", 0.3509, 0.5785, 0.6015], ["La", 0.782, 0.4164, 0.3078], ["O", 0.3295, 0.0518, 0.6519], ["Ta", 0.2257, 0.2664, 0.5374], ["La", 0.1669, 0.7013, 0.3042], ["O", 0.5547, 0.3616, 0.6701], ["O", 0.1209, 0.0751, 0.6828], ["Ta", 0.5102, 0.3178, 0.4002], ["O", 0.1427, 0.8883, 0.3748], ["O", 0.675, 0.3003, 0.3858], ["Ta", 0.1594, 0.5097, 0.5951], ["O", 0.3712, 0.1572, 0.3783], ["Ta", 0.985, 0.1369, 0.4485], ["O", 0.1723, 0.4015, 0.5374], ["O", 0.5154, 0.1318, 0.7312], ["O", 0.2924, 0.1242, 0.5499], ["O", 0.0435, 0.1222, 0.7778], ["O", 0.5144, 0.5296, 0.7917], ["O", 0.3046, 0.287, 0.6216], ["O", 0.8952, 0.9747, 0.4885], ["O", 0.8144, 0.9351, 0.6228], ["O", 0.4306, 0.5675, 0.3362], ["O", 0.6205, 0.1039, 0.5064], ["Ta", 0.332, 0.9601, 0.3948], ["La", 0.7032, 0.2625, 0.6757], ["O", 0.4167, 0.6295, 0.4988], ["O", 0.08, 0.1296, 0.5783], ["O", 0.802, 0.5557, 0.8029], ["O", 0.7472, 0.732, 0.3338], ["O", 0.7921, 0.1052, 0.4261], ["O", 0.6985, 0.6954, 0.8755], ["Ta", 0.1713, 0.0498, 0.6142], ["O", 0.4139, 0.3921, 0.5355], ["O", 0.877, 0.574, 0.8951], ["O", 0.2415, 0.6857, 0.6894], ["O", 0.7084, 0.6107, 0.7158], ["O", 0.4017, 0.5141, 0.6971], ["O", 0.9277, 0.8142, 0.7941], ["La", 0.3189, 0.5996, 0.4218], ["O", 0.4178, 0.4732, 0.2313], ["O", 0.5344, 0.2474, 0.4649], ["Ta", 0.0504, 0.3236, 0.35], ["O", 0.4387, 0.9407, 0.2147], ["O", 0.0857, 0.4004, 0.65], ["O", 0.1446, 0.5963, 0.8765], ["O", 0.4543, 0.4428, 0.4176], ["O", 0.3017, 0.7841, 0.3936], ["O", 0.9991, 0.8541, 0.8916], ["Ta", 0.0179, 0.9441, 0.7426], ["O", 0.5476, 0.8234, 0.5772], ["Ta", 0.7376, 0.9709, 0.6768], ["O", 0.1663, 0.1945, 0.4726], ["O", 0.983, 0.4498, 0.5591], ["O", 0.7381, 0.9533, 0.8174], ["Ta", 0.4537, 0.1106, 0.5243], ["O", 0.6408, 0.9821, 0.2916], ["Ta", 0.5203, 0.0357, 0.275], ["Ta", 0.4905, 0.3712, 0.603], ["O", 0.8346, 0.3596, 0.4632], ["Ta", 0.2074, 0.6424, 0.7557], ["O", 0.3941, 0.697, 0.8908], ["O", 0.9463, 0.7416, 0.4958], ["O", 0.8034, 0.1419, 0.7235], ["O", 0.367, 0.7455, 0.7887], ["O", 0.9424, 0.6513, 0.3309], ["Ta", 0.5208, 0.4785, 0.7274], ["Ta", 0.3513, 0.1161, 0.7196], ["O", 0.0043, 0.1398, 0.3757], ["O", 0.5689, 0.8361, 0.6918], ["O", 0.8828, 0.2796, 0.33], ["O", 0.3678, 0.2832, 0.7389], ["O", 0.1384, 0.859, 0.242], ["O", 0.1325, 0.5877, 0.4749], ["O", 0.8991, 0.882, 0.4072], ["Ta", 0.8763, 0.6267, 0.7371], ["O", 0.6922, 0.7509, 0.5218], ["O", 0.2956, 0.6391, 0.2543], ["O", 0.1436, 0.459, 0.7666], ["O", 0.5334, 0.038, 0.4028], ["O", 0.5987, 0.4459, 0.3434], ["Ta", 0.51, 0.6527, 0.5566], ["La", 0.1588, 0.7892, 0.5216], ["O", 0.9855, 0.9279, 0.2974], ["O", 0.8525, 0.9445, 0.726], ["La", 0.7613, 0.0069, 0.5516], ["O", 0.1941, 0.6883, 0.5908], ["O", 0.682, 0.0743, 0.6331], ["O", 0.0512, 0.6521, 0.7747], ["Ta", 0.8666, 0.1032, 0.7857], ["O", 0.0907, 0.8803, 0.5924], ["O", 0.9395, 0.2128, 0.5059], ["O", 0.1516, 0.5153, 0.3528], ["La", 0.7496, 0.9486, 0.3557], ["Ta", 0.0, 0.4084, 0.4917], ["O", 0.8564, 0.4739, 0.7062], ["O", 0.3256, 0.988, 0.4674], ["O", 0.9848, 0.5162, 0.2577], ["Ta", 0.5989, 0.6095, 0.3734], ["Ta", 0.6786, 0.1822, 0.4386], ["O", 0.0716, 0.3459, 0.4287], ["La", 0.9442, 0.4628, 0.8376], ["Ta", 0.8196, 0.7744, 0.4711], ["La", 0.4032, 0.8437, 0.6366], ["O", 0.3887, 0.953, 0.56], ["Ta", 0.8529, 0.6978, 0.8587], ["La", 0.18, 0.323, 0.708], ["O", 0.8846, 0.2393, 0.8266], ["O", 0.1579, 0.3305, 0.2936], ["O", 0.2108, 0.9913, 0.7602], ["La", 0.5505, 0.7358, 0.8222], ["Ta", 0.3233, 0.5003, 0.2768], ["O", 0.5553, 0.2589, 0.5753], ["O", 0.6077, 0.218, 0.2672], ["O", 0.9871, 0.7954, 0.7009], ["O", 0.5828, 0.7559, 0.4012], ["H", 0.4096, 0.8448, 0.2139], ["H", 0.0854, 0.8997, 0.2547], ["H", 0.0084, 0.4688, 0.2333], ["H", 0.1993, 0.9187, 0.2166], ["H", 0.0375, 0.9422, 0.8767], ["H", 0.2914, 0.6553, 0.8835], ["H", 0.1281, 0.6582, 0.896], ["H", 0.4092, 0.736, 0.924]]}, "structure_after_r2scan": {"lattice_angstrom": [[11.424, 0.0, 0.0], [-5.712, 9.894, 0.0], [0.0, 0.0, 26.522]], "sites_fractional": [["W", 0.1931, 0.6466, 0.0597], ["Se", 0.8624, 0.3166, 0.9966], ["Se", 0.8613, 0.3154, 0.1226], ["W", 0.3625, 0.9835, 0.0598], ["Se", 0.0289, 0.6502, 0.997], ["Se", 0.0285, 0.6484, 0.1233], ["W", 0.1954, 0.1496, 0.0601], ["Se", 0.8623, 0.8155, 0.9976], ["Se", 0.8624, 0.8161, 0.1236], ["W", 0.3618, 0.4821, 0.0604], ["Se", 0.028, 0.148, 0.9971], ["Se", 0.0282, 0.1489, 0.1232], ["W", 0.5296, 0.8148, 0.0595], ["Se", 0.1946, 0.4808, 0.997], ["Se", 0.1944, 0.4813, 0.1233], ["W", 0.5287, 0.3166, 0.0597], ["Se", 0.195, 0.9827, 0.9972], ["Se", 0.1968, 0.9836, 0.1228], ["W", 0.6961, 0.649, 0.0606], ["Se", 0.3614, 0.3159, 0.997], ["Se", 0.3623, 0.316, 0.1233], ["W", 0.8615, 0.982, 0.0602], ["Se", 0.5306, 0.6477, 0.9975], ["Se", 0.5286, 0.6489, 0.1234], ["W", 0.695, 0.1489, 0.0593], ["Se", 0.3608, 0.8155, 0.9973], ["Se", 0.361, 0.8126, 0.121], ["W", 0.8621, 0.4832, 0.0597], ["Se", 0.5284, 0.1498, 0.9965], ["Se", 0.5296, 0.1505, 0.1222], ["W", 0.0291, 0.8159, 0.0604], ["Se", 0.6957, 0.4834, 0.9968], ["Se", 0.6954, 0.4818, 0.1233], ["W", 0.0283, 0.3151, 0.0599], ["Se", 0.6956, 0.9817, 0.9965], ["Se", 0.6941, 0.9821, 0.1227], ["O", 0.7386, 0.6533, 0.4169], ["O", 0.3326, 0.9691, 0.3211], ["Ta", 0.9325, 0.828, 0.3527], ["O", 0.5639, 0.539, 0.6042], ["O", 0.3351, 0.5762, 0.6015], ["La", 0.7608, 0.4237, 0.3061], ["O", 0.3185, 0.0665, 0.6501], ["Ta", 0.2062, 0.261, 0.5289], ["La", 0.1416, 0.7061, 0.3076], ["O", 0.5299, 0.3356, 0.6727], ["O", 0.0871, 0.0737, 0.6797], ["Ta", 0.4994, 0.3301, 0.403], ["O", 0.1145, 0.8967, 0.3842], ["O", 0.6585, 0.312, 0.3867], ["Ta", 0.142, 0.4995, 0.594], ["O", 0.3529, 0.1712, 0.3838], ["Ta", 0.9544, 0.1163, 0.4433], ["O", 0.1595, 0.4007, 0.5328], ["O", 0.5224, 0.1327, 0.7293], ["O", 0.2961, 0.1511, 0.5522], ["O", 0.0453, 0.1234, 0.7787], ["O", 0.5333, 0.5477, 0.7916], ["O", 0.2897, 0.2853, 0.6317], ["O", 0.8656, 0.9645, 0.4944], ["O", 0.8199, 0.9478, 0.6232], ["O", 0.4127, 0.569, 0.3361], ["O", 0.6042, 0.1026, 0.5052], ["Ta", 0.3049, 0.9687, 0.397], ["La", 0.7115, 0.2708, 0.6759], ["O", 0.397, 0.6317, 0.4996], ["O", 0.0753, 0.1436, 0.5747], ["O", 0.8078, 0.5624, 0.8029], ["O", 0.7279, 0.7608, 0.3312], ["O", 0.7696, 0.1027, 0.4267], ["O", 0.723, 0.7021, 0.881], ["Ta", 0.1586, 0.0612, 0.6165], ["O", 0.3941, 0.4018, 0.5387], ["O", 0.8996, 0.5773, 0.8929], ["O", 0.2517, 0.7002, 0.6996], ["O", 0.7125, 0.5961, 0.7119], ["O", 0.4023, 0.523, 0.6996], ["O", 0.9365, 0.8201, 0.794], ["La", 0.308, 0.6108, 0.4215], ["O", 0.3852, 0.4774, 0.2301], ["O", 0.5239, 0.2533, 0.4664], ["Ta", 0.0249, 0.3247, 0.3495], ["O", 0.3924, 0.9642, 0.2139], ["O", 0.0756, 0.396, 0.6503], ["O", 0.1661, 0.618, 0.8559], ["O", 0.462, 0.4682, 0.4226], ["O", 0.2811, 0.7948, 0.3966], ["O", 0.0289, 0.8564, 0.8897], ["Ta", 0.0237, 0.9501, 0.7423], ["O", 0.5514, 0.8095, 0.576], ["Ta", 0.7402, 0.9732, 0.6787], ["O", 0.1411, 0.1772, 0.4663], ["O", 0.9626, 0.4315, 0.5589], ["O", 0.7436, 0.9565, 0.8229], ["Ta", 0.443, 0.1093, 0.527], ["O", 0.5894, 0.9794, 0.2899], ["Ta", 0.4777, 0.0451, 0.2755], ["Ta", 0.4641, 0.3536, 0.6039], ["O", 0.8205, 0.3558, 0.4625], ["Ta", 0.2213, 0.6562, 0.7666], ["O", 0.383, 0.6575, 0.8939], ["O", 0.9443, 0.7528, 0.4923], ["O", 0.8031, 0.1425, 0.7245], ["O", 0.3913, 0.7549, 0.7943], ["O", 0.9191, 0.6624, 0.3339], ["Ta", 0.5219, 0.4849, 0.7283], ["Ta", 0.3731, 0.1438, 0.7154], ["O", 0.9719, 0.1378, 0.3695], ["O", 0.5707, 0.8349, 0.6892], ["O", 0.8559, 0.2858, 0.3321], ["O", 0.3723, 0.2974, 0.7453], ["O", 0.1082, 0.8447, 0.2399], ["O", 0.1157, 0.5822, 0.4758], ["O", 0.8831, 0.9169, 0.4102], ["Ta", 0.8854, 0.6318, 0.737], ["O", 0.666, 0.6966, 0.517], ["O", 0.2654, 0.6411, 0.2578], ["O", 0.1482, 0.4687, 0.7696], ["O", 0.5156, 0.0458, 0.4003], ["O", 0.5807, 0.4565, 0.3432], ["Ta", 0.4932, 0.6326, 0.5546], ["La", 0.1464, 0.7871, 0.5241], ["O", 0.9856, 0.9313, 0.2992], ["O", 0.8465, 0.942, 0.7297], ["La", 0.7529, 0.0225, 0.5557], ["O", 0.1706, 0.6756, 0.5941], ["O", 0.682, 0.0786, 0.6344], ["O", 0.0589, 0.6674, 0.7752], ["Ta", 0.8666, 0.0992, 0.7866], ["O", 0.0887, 0.8968, 0.5884], ["O", 0.9274, 0.204, 0.5033], ["O", 0.135, 0.5182, 0.3549], ["La", 0.7055, 0.9576, 0.3546], ["Ta", 0.9862, 0.4001, 0.4906], ["O", 0.8707, 0.474, 0.7114], ["O", 0.3111, 0.9958, 0.4709], ["O", 0.9633, 0.5216, 0.2598], ["Ta", 0.5873, 0.6217, 0.3709], ["Ta", 0.6591, 0.187, 0.4382], ["O", 0.0488, 0.3328, 0.4267], ["La", 0.9436, 0.4593, 0.8318], ["Ta", 0.8095, 0.7788, 0.4719], ["La", 0.3971, 0.8197, 0.6365], ["O", 0.3778, 0.9525, 0.5631], ["Ta", 0.8731, 0.7036, 0.8593], ["La", 0.1811, 0.3324, 0.7114], ["O", 0.8907, 0.2405, 0.826], ["O", 0.1315, 0.3323, 0.2929], ["O", 0.2192, 0.0147, 0.7518], ["La", 0.5638, 0.7382, 0.8328], ["Ta", 0.2961, 0.5031, 0.278], ["O", 0.5488, 0.2563, 0.5758], ["O", 0.5745, 0.2279, 0.2722], ["O", 0.9882, 0.8003, 0.6999], ["O", 0.5585, 0.7584, 0.4018], ["H", 0.3861, 0.8786, 0.2054], ["H", 0.0655, 0.8946, 0.254], ["H", 0.9973, 0.4938, 0.2316], ["H", 0.1771, 0.9034, 0.2163], ["H", 0.0676, 0.9488, 0.879], ["H", 0.2908, 0.6375, 0.8793], ["H", 0.1604, 0.6908, 0.8724], ["H", 0.3779, 0.661, 0.93]]}, "definitions": "The barrier for holes is the channel's valence edge less the insulator's, and that for electrons is the insulator's conduction edge less the channel's. By our own rule, the glass's valence edge passes over one filled level for every 20 anions, which in oxides usually puts it 0.2 to 0.7 eV under the highest, and with nitrogen can put it further. Its conduction edge passes over up to as many empty levels that are spread over fewer than ten atoms.", "run_times": ["r²SCAN and HSE06 on the channel in our DFT code, 2 runs (3 to 12 atoms): 24 to 45 s each on 16 vCPUs (AMD EPYC, Intel Xeon).", "melt, quench and vibrations of the glass with PET-MAD, 6 runs (96 atoms): 793 to 2,011 s each on 4 vCPUs (AMD EPYC, Intel Xeon).", "r²SCAN relaxation of the glass in our DFT code, 6 runs (96 atoms): 142 to 574 s each on 16 vCPUs (AMD EPYC, Intel Xeon).", "levels of the glass in our DFT code, once with HSE06 and twice with dielectric-dependent PBE0, 6 runs (96 atoms): 222 to 411 s each on 16 vCPUs (AMD EPYC, Intel Xeon).", "melt and quench of the film with PET-MAD, 16 runs (127 atoms): 1,519 to 6,025 s each on 4 vCPUs (AMD EPYC).", "relaxation of the sheet on the film with PET-MAD and D3, 16 runs (163 atoms): 320 to 909 s each on 4 vCPUs (AMD EPYC).", "r²SCAN+rVV10 relaxation of the stack in our DFT code, 16 runs (163 atoms): 74 to 170 s each on 16 vCPUs (AMD EPYC, Intel Xeon)."]}